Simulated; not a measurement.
{"formula": "VW", "space_group": "P2_1/m", "property": "plasma frequency and Fermi velocity", "method": {"name": "r²SCAN", "program": "The DFT code and BoltzTraP2 26.3.1", "known_error": "In our tests on 28 metals, its plasma frequencies missed the measured ones by 13% in the median and were mostly too high, most of all in the magnets Fe and FeSn, at 1.7 and 2.6 times the measured."}, "notes": ["BoltzTraP2 interpolated the bands from 995 irreducible k-points. The sums over the Fermi surface are at 300 K, without spin–orbit coupling. The plasma frequency is Drude's, unscreened. All electrons are taken to have one mean free path λ, which isn't calculated. Correlations that make electrons heavier are left out."], "values": {"plasma_frequency_eV": 6.72, "rms_fermi_velocity_1e5_m_per_s": 5.25, "resistivity_times_mean_free_path_1e-16_ohm_m2": 6.54, "lowest_plasma_frequency_eV": 6.26, "highest_plasma_frequency_eV": 7.29, "resistivity_times_mean_free_path_along_best_axis_1e-16_ohm_m2": 5.6, "resistivity_times_mean_free_path_along_worst_axis_1e-16_ohm_m2": 7.72}, "structure": {"cell": {"a": 2.705, "b": 4.345, "c": 5.046, "beta": 100.66}, "sites": [["V", "2e", 0.1259, 0.25, 0.3785], ["W", "2e", 0.6235, 0.25, 0.8706]], "relaxed_in": "r²SCAN", "starting_structure": "a calculated one from the Alexandria database"}, "ground_state": {"method": "r²SCAN", "program": "dft", "energy_above_hull_meV_per_atom": 10, "magnetic_order": "none"}, "notes_on_the_results": {"notes": ["The plasma frequency is 7.29 eV at 5° from [10−1], 6.57 at 29° from [101] and 6.26 along b, with a root mean square of 6.72. On their own k-mesh, these sums have 0.92 states per eV and atom at the Fermi level.", "The resistivity times λ is 5.60 × 10⁻¹⁶ Ω m² at 6° from [10−1], 6.66 at 28° from [101] and 7.72 along b, with a harmonic mean of 6.54.", "The remaining notes are on the crystal's structure and ground state.", "The crystal lies 10 meV per atom above another structure of this formula, one from OQMD in space group Imma."]}, "run_times": {"this_property": ["r²SCAN single point with band energies, 2 runs (4 atoms, 792 k-points): 19 s (bands at 361 k-points) and 21 s (bands at 320 k-points) on 4 vCPUs (Intel Xeon).", "r²SCAN single point with band energies (4 atoms, 792 k-points, bands at 995 k-points): 8 s on 16 vCPUs (Intel Xeon).", "BoltzTraP2, band interpolation and Boltzmann transport, 2 runs (4 atoms): 19 s (6 bands, 361 irreducible k-points) and 27 s (7 bands, 995 irreducible k-points) on 4 vCPUs (AMD EPYC).", "Together these used 7.9 vCPU-minutes."]}}